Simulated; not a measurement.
{"formula": "Mg2CoRh5B2", "space_group": "P4/mbm", "property": "plasma frequency and Fermi velocity", "method": {"name": "r²SCAN", "program": "The DFT code and BoltzTraP2 26.3.1", "known_error": "In our tests on 28 metals, its plasma frequencies missed the measured ones by 13% in the median and were mostly too high, most of all in the magnets Fe and FeSn, at 1.7 and 2.6 times the measured."}, "notes": ["BoltzTraP2 interpolated the bands from 576 irreducible k-points. The sums over the Fermi surface are at 300 K, without spin–orbit coupling. The plasma frequency is Drude's, unscreened. All electrons are taken to have one mean free path λ, which isn't calculated. Correlations that make electrons heavier are left out.", "These are the figures of the magnetic order that is given, and can change much with that order.", "The remaining notes are on the crystal's structure and ground state.", "r²SCAN can give a metal moments that are too large, or that the real one lacks, and can choose the wrong order."], "values": {"plasma_frequency_eV": 4.08, "rms_fermi_velocity_1e5_m_per_s": 4.35, "resistivity_times_mean_free_path_1e-16_ohm_m2": 14.9, "lowest_plasma_frequency_eV": 2.7, "highest_plasma_frequency_eV": 5.94, "resistivity_times_mean_free_path_along_best_axis_1e-16_ohm_m2": 7.29, "resistivity_times_mean_free_path_along_worst_axis_1e-16_ohm_m2": 31.3, "spin_polarisation_of_current_percent": 7}, "structure": {"cell": {"a": 9.312, "c": 2.901}, "sites": [["Mg", "4g", 0.1761, 0.6761, 0], ["Co", "2a", 0, 0, 0], ["Rh", "2c", 0, 0.5, 0.5], ["Rh", "8j", 0.0712, 0.2151, 0.5], ["B", "4g", 0.3734, 0.8734, 0]], "relaxed_in": "r²SCAN", "starting_structure": "a calculated one from the Materials Cloud three-dimensional crystals database, as copied in the data set Massive Atomic Diversity"}, "ground_state": {"method": "r²SCAN", "program": "dft", "energy_above_hull_meV_per_atom": 0, "magnetic_order": "ferromagnetic"}, "notes_on_the_results": {"notes": ["The plasma frequency is 2.70 eV in the ab plane and 5.94 along c, with a root mean square of 4.08.", "The resistivity times λ is 31.3 × 10⁻¹⁶ Ω m² in the ab plane and 7.29 along c, with a harmonic mean of 14.9.", "The mean plasma frequency is 2.99 eV for the majority spin and 2.77 eV for the minority spin, which add in squares. In these sums the two spins have 0.16 and 0.27 states per eV and atom, with root-mean-square velocities of 5.22 and 3.73 × 10⁵ m/s. With one relaxation time, the current's spin polarisation is 7%, in favour of the majority spin."]}, "run_times": {"this_property": ["r²SCAN single point with band energies, 8 runs (20 atoms, 384 k-points, spin-polarised): from 37 s (bands at 45 k-points) to 67 s (bands at 320 k-points) on 16 vCPUs (AMD EPYC), summing to 7.2 min.", "BoltzTraP2, band interpolation and Boltzmann transport, 4 runs (20 atoms, 29 bands): from 6 s (45 irreducible k-points) to 11 s (576 irreducible k-points) on 4 vCPUs (AMD EPYC), summing to 35 s.", "Together these used 2.0 vCPU-hours."]}}